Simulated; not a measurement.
{"material": "amorphous GeO₂", "defect": "Rh in place of Ge", "method": "These results are calculated by density functional theory, in the hybrid HSE06 unless a key names another functional. The film is modelled by 6 periodic cells, with no surface, which were chosen from 11 for a low energy and a wide gap. First the learned potential PET-MAD-S 1.6 quenched them from the melt at about 60 K/ps, with springs to keep hot anions from pairing. r²SCAN then aged each by keeping whichever of over 100 local disturbances lowered it, and r²SCAN+rVV10 relaxed it to zero stress. Plain r²SCAN then relaxed its atoms once more. Each site is a random Ge atom of a cell. The film only relaxes about the defect, and isn't melted or annealed with it, so an impurity that was there during growth may be bonded otherwise. Our plane-wave PAW DFT code relaxed each charge at fixed volume and spin, first in r²SCAN (500 eV) from distorted starts and from the neighbouring charges' structures, and then in HSE06 (450 eV) from the best of those, at the k-point (¼, ¼, ¼), with Γ too for the band edges. Spin–orbit coupling and zero-point motion are left out. Charged cells have Kumagai and Oba's correction, and vertical levels that of Gake et al., both in our own code, with the film's dielectric constants from perturbation theory in r²SCAN, at Γ in one to three of its cells.", "known_error": "In our tests, mostly on vacancies, H and main-group guests in oxides and nitrides, a site's thermodynamic level in HSE06 moved by 0.05 eV in VASP at the same structures (root mean square), by 0.2 in a cell four times as large, and by 0.2 with 60% more starts, which moved a mean of six sites by 0.1. Most hardly moved, and a few by 1 eV or more. Those starts moved HSE06's vertical levels by 0.4 eV, and formation energies in both HSE06 and r²SCAN by 0.2, apart from two sites in Si₃N₄. Where we compared them, HSE06's gaps of such cells lay from about 1.5 eV under measured ones (SiO₂ and AlN) to about 1 over (Nb₂O₅), so whether a level near an edge is in a real film's gap isn't settled.", "check_against_measurements": "In HSE06, eleven vertical levels in amorphous oxides were 0.9 eV from measured absorption, photoemission and detrapping energies (root mean square), which misses our bar of 0.6, though an absorption also has the attraction that these leave out. The error in a change was 1.2 eV, against 2.1 for predicting none. HSE06's thermodynamic levels in two silicate glasses failed against redox potentials in melts: under 80% of pairs were in order, and changes were worse than predicting none. A melt compensates each charge and these cells don't, and the errors follow the defect's charge, by about 1 eV for each unit.", "definitions": "A level is the Fermi level at which two relaxed charges are equal in energy, whatever barrier lies between them. A vertical level keeps the atoms of its first charge, and has no attraction between electron and hole. Each method's edges are its own highest filled and lowest empty levels of the same cell with nothing added. They can be tail states, and they and the film's own traps can lie on the miscoordinated atoms that a fast quench leaves. U is the level at which a charge gains an electron less that at which it loses one. It is given only at sites where every carrier is on or beside the defect, and the spin on the Rh changes in both steps with no bond between anions made or broken, so its mean needn't be the difference of the mean levels. A carrier counts as spread if under about half of it lies in a sphere of 15 atoms' volume. So small a cell can't hold a shallow, hydrogen-like state. A state with no unpaired electron is spin-restricted. Each method has its own state of each charge, which is the lowest that it found, except that one with a spread carrier has to be 0.7 eV lower to count, and one with a carrier trapped elsewhere 0.5 eV. Charges that weren't tried can be lower, as the film itself can trap further carriers. A bond is any contact within 0.45 Å of the covalent radii's sum that no third atom bridges at over 80°. Formation energies have the Fermi level at the method's own valence edge, and exchange atoms with fcc Rh and Ge. They leave out what the glass itself gained, where undoing the defect shows a gain. If the Rh held all the change, its formal valence would be the charge plus 4. An atom's spin or share is that in its Voronoi cell.", "charges_tried": ["+1", "0", "−1", "−2"], "charges_left_out_as_too_large_for_the_cell": ["−3"], "site": "4 of 6", "place_angstrom": [7.9, 3.45, 0.23], "bonds_of_the_Ge_that_was_there_in_r2scan": "O at 1.73, O at 1.73, O at 1.74, O at 1.75 Å", "the_host_cells_atoms_by_number_of_bonds_in_r2scan": {"Ge": {"4": 35, "5": 1}, "O": {"2": 71, "3": 1}}, "structure_before_relaxing_made_from_the_r2scan_host": {"lattice_angstrom": [[11.869, 0.055, -0.05], [0.055, 12.059, -0.165], [-0.05, -0.165, 12.231]], "positions_angstrom": {"Ge1": [2.55, 2.88, 2.69], "Ge2": [0.16, 8.13, 9.55], "Ge3": [2.22, 9.86, 6.77], "Ge4": [2.23, 8.12, 4.3], "Ge5": [9.19, 2.96, 6.04], "Ge6": [11.21, 7.44, 3.66], "Ge7": [11.16, 3.97, 8.07], "Ge8": [5.9, 1.23, 11.0], "Ge9": [8.82, 8.25, 9.52], "Ge10": [4.68, 5.85, 8.45], "Ge11": [6.89, 10.37, 10.67], "Ge12": [6.5, 4.24, 6.69], "Ge13": [1.86, 4.73, -0.04], "Ge14": [11.54, 9.73, 1.49], "Ge15": [11.7, 7.22, 0.14], "Ge16": [6.11, 8.48, 0.77], "Ge17": [5.13, 2.55, 4.39], "Ge18": [2.1, 11.96, 1.6], "Ge19": [2.7, 9.53, 9.87], "Ge20": [6.92, 7.27, 6.94], "Ge21": [1.34, 5.29, 4.46], "Ge22": [8.05, 2.07, 3.3], "Ge23": [4.08, 11.91, 5.46], "Ge24": [1.48, 6.04, 7.77], "Ge25": [4.33, 10.14, 2.8], "Ge26": [8.66, 8.74, 4.87], "Ge27": [9.0, 0.45, 7.82], "Ge28": [9.6, 11.22, 3.54], "Ge29": [2.97, 0.39, 11.22], "Ge30": [4.07, 6.73, 11.26], "Ge31": [6.05, 11.85, 8.08], "Ge32": [10.84, 10.35, 6.32], "Ge33": [8.56, 6.64, -0.04], "Ge34": [0.94, 2.29, 9.94], "Ge35": [9.85, 2.2, 10.27], "O36": [4.37, 1.22, 11.84], "O37": [3.28, 5.21, 11.53], "O38": [9.49, 7.68, 3.72], "O39": [2.87, 8.48, 5.87], "O40": [5.21, 7.05, 7.27], "O41": [9.08, 0.69, 3.06], "O42": [11.48, 9.03, -0.09], "O43": [8.48, 9.67, 10.5], "O44": [2.34, 1.27, 9.86], "O45": [1.59, 5.37, 6.18], "O46": [4.82, 11.51, 6.96], "O47": [8.25, 10.3, 4.19], "O48": [10.06, 11.11, 7.69], "O49": [2.01, 1.22, 2.9], "O50": [0.86, 10.82, 2.06], "O51": [10.17, 6.46, 0.57], "O52": [7.54, 5.65, 6.63], "O53": [7.71, 5.16, 0.26], "O54": [5.86, 9.32, 11.59], "O55": [7.14, 8.13, 5.43], "O56": [6.97, 11.96, 11.39], "O57": [2.97, 5.57, 8.55], "O58": [11.41, 1.43, 10.43], "O59": [11.81, 8.03, 2.08], "O60": [10.42, 8.44, 8.9], "O61": [5.25, 6.39, 10.01], "O62": [7.65, 2.96, 6.9], "O63": [6.16, 10.44, 9.09], "O64": [4.88, 11.04, 4.17], "O65": [0.99, 5.97, 0.82], "O66": [6.55, 1.58, 4.04], "O67": [5.6, 1.16, 9.27], "O68": [3.53, 10.83, 10.68], "O69": [0.2, 6.82, 10.7], "O70": [10.42, 4.11, 6.49], "O71": [7.63, 2.86, 1.83], "O72": [0.49, 8.37, 4.62], "O73": [2.22, 3.44, 1.09], "O74": [8.57, 6.8, 10.47], "O75": [0.52, 10.03, 7.06], "O76": [4.27, 3.02, 2.95], "O77": [3.05, 8.03, 10.7], "O78": [5.58, 4.02, 5.22], "O79": [4.06, 1.57, 5.38], "O80": [1.22, 7.71, 8.17], "O81": [4.9, 7.24, 0.55], "O82": [5.77, 9.34, 2.24], "O83": [9.91, 8.88, 6.08], "O84": [9.36, 2.65, 11.87], "O85": [0.59, 2.75, 8.27], "O86": [3.69, 11.22, 1.59], "O87": [1.74, 0.5, 0.17], "O88": [1.66, 3.67, 3.96], "O89": [2.48, 11.26, 5.71], "O90": [5.43, 4.32, 8.06], "O91": [10.85, 11.23, 4.78], "O92": [9.81, 1.43, 6.62], "O93": [7.74, 8.15, 8.17], "O94": [8.78, 1.07, 9.45], "O95": [2.99, 9.04, 3.05], "O96": [2.46, 6.46, 3.79], "O97": [8.94, 3.17, 4.34], "O98": [7.73, 7.87, 0.89], "O99": [10.05, 10.32, 2.1], "O100": [0.96, 9.63, 10.01], "O101": [9.92, 3.64, 9.26], "O102": [11.85, 5.51, 8.38], "O103": [7.47, 12.08, 7.09], "O104": [0.98, 3.76, 10.89], "O105": [3.17, 9.77, 8.22], "O106": [11.57, 5.76, 3.92], "O107": [6.6, 2.77, 11.36], "Rh108": [7.9, 3.45, 0.23]}}, "gap_in_hse06_ev": 5.14, "gap_in_r2scan_ev": 3.87, "levels": [{"charges": "+1/0", "above_valence_edge_in_hse06_ev": 1.31, "below_conduction_edge_in_hse06_ev": 3.83, "above_valence_edge_in_r2scan_ev": 0.63}, {"charges": "0/−1", "above_valence_edge_in_hse06_ev": 3.22, "below_conduction_edge_in_hse06_ev": 1.92, "above_valence_edge_in_r2scan_ev": 2.65}, {"charges": "−1/−2", "above_valence_edge_in_hse06_ev": 5.23, "below_conduction_edge_in_hse06_ev": -0.09, "above_valence_edge_in_r2scan_ev": 4.31, "notes_on_hse06": ["Here it lies above the conduction edge, so charge −2 is at best metastable."]}], "vertical_levels": [{"from_charge": "+1", "to_charge": "0", "above_valence_edge_in_hse06_ev": 2.91, "below_conduction_edge_in_hse06_ev": 2.23}, {"from_charge": "0", "to_charge": "+1", "above_valence_edge_in_hse06_ev": -0.1, "below_conduction_edge_in_hse06_ev": 5.23, "notes_on_hse06": ["Here it lies within the valence band."]}, {"from_charge": "0", "to_charge": "−1", "above_valence_edge_in_hse06_ev": 4.14, "below_conduction_edge_in_hse06_ev": 0.99}, {"from_charge": "−1", "to_charge": "0", "above_valence_edge_in_hse06_ev": 2.3, "below_conduction_edge_in_hse06_ev": 2.83}, {"from_charge": "−1", "to_charge": "−2", "above_valence_edge_in_hse06_ev": 6.34, "below_conduction_edge_in_hse06_ev": -1.2, "notes_on_hse06": ["Here it lies within the conduction band."]}, {"from_charge": "−2", "to_charge": "−1", "above_valence_edge_in_hse06_ev": 4.29, "below_conduction_edge_in_hse06_ev": 0.84}], "u_by_charge_in_hse06_ev": {"0": 1.91, "−1": 2.01}, "states_in_hse06": [{"charge": "+1", "unpaired_electrons": 0, "carriers": "on or beside the defect", "lowest_of_the_charges_tried_at_fermi_levels": "below 1.31 eV", "formation_energy_in_r2scan_ev": 4.68, "correction_included_in_hse06_ev": 0.36, "bonds_of_the_added_Rh": "O at 1.78, O at 1.79, O at 1.80, O at 1.86 Å", "other_minima": [{"uncorrected_energy_over_this_in_hse06_ev": 0.21, "unpaired_electrons": 2}, {"uncorrected_energy_over_this_in_hse06_ev": 0.63, "unpaired_electrons": 4}], "unpaired_electrons_tried_in_either_method": [0, 2, 4], "starts": {"HSE06": 9, "r²SCAN": 24}, "largest_force_ev_per_angstrom": 0.016, "relaxed_positions_of_atoms_that_moved_over_0.15_angstrom": {"Ge35": [9.9, 2.11, 10.11], "O42": [11.32, 8.97, -0.15], "O46": [4.71, 11.66, 7.09], "O50": [0.91, 10.74, 1.89], "O53": [7.6, 5.19, 0.06], "O71": [7.47, 2.57, 1.74], "O84": [9.5, 2.64, 11.8], "O107": [6.88, 2.78, 11.22], "Rh108": [8.1, 3.5, 0.34]}}, {"charge": "0", "unpaired_electrons": 3, "carriers": "on or beside the defect", "lowest_of_the_charges_tried_at_fermi_levels": "above 1.31 eV and below 3.22 eV", "formation_energy_in_r2scan_ev": 5.31, "bonds_of_the_added_Rh": "O at 1.86, O at 1.87, O at 1.88, O at 1.88 Å", "atoms_with_most_spin": [{"atom": "Rh108", "spin": 1.81}, {"atom": "O53", "spin": 0.33, "from_the_added_atom_angstrom": 1.9, "bonds": "Ge at 1.75, Rh at 1.87 Å"}, {"atom": "O71", "spin": 0.3, "from_the_added_atom_angstrom": 1.9, "bonds": "Ge at 1.74, Rh at 1.86 Å"}, {"atom": "O107", "spin": 0.28, "from_the_added_atom_angstrom": 1.9, "bonds": "Ge at 1.75, Rh at 1.88 Å"}], "other_minima": [{"uncorrected_energy_over_this_in_hse06_ev": 0.25, "unpaired_electrons": 1}], "unpaired_electrons_tried_in_either_method": [1, 3, 5], "starts": {"HSE06": 2, "r²SCAN": 16}, "largest_force_ev_per_angstrom": 0.011, "relaxed_positions_of_atoms_that_moved_over_0.15_angstrom": {"Ge5": [9.18, 2.97, 6.28], "Ge7": [11.07, 3.95, 8.42], "Ge8": [6.05, 1.28, 10.74], "Ge14": [11.39, 9.8, 1.35], "Ge15": [11.55, 7.2, 0.2], "Ge22": [8.33, 2.28, 3.37], "Ge24": [1.36, 6.02, 7.85], "Ge27": [9.1, 0.33, 7.81], "Ge29": [3.12, 0.49, 11.19], "Ge31": [6.15, 11.68, 7.96], "Ge33": [8.41, 6.61, -0.03], "Ge34": [0.92, 2.18, 10.05], "Ge35": [9.88, 1.88, 10.43], "O36": [4.55, 1.36, 11.64], "O37": [3.06, 5.28, 11.49], "O41": [9.22, 0.81, 3.2], "O42": [11.16, 8.99, -0.16], "O45": [1.1, 5.49, 6.23], "O46": [5.03, 11.21, 6.76], "O48": [10.23, 11.06, 7.67], "O50": [0.75, 10.9, 1.74], "O51": [10.03, 6.4, 0.55], "O53": [7.44, 5.18, 0.25], "O57": [2.93, 5.49, 8.34], "O58": [11.47, 1.2, 10.53], "O64": [4.8, 11.17, 4.0], "O65": [0.8, 5.91, 0.9], "O66": [6.69, 1.82, 3.75], "O67": [5.66, 1.05, 9.05], "O69": [0.28, 6.87, 10.85], "O70": [10.22, 4.18, 6.93], "O71": [8.49, 3.35, 2.01], "O73": [2.27, 3.58, 1.25], "O79": [4.39, 1.57, 5.5], "O84": [9.19, 1.89, 12.03], "O85": [0.47, 2.69, 8.43], "O87": [1.91, 0.79, 0.16], "O88": [1.69, 3.68, 4.12], "O89": [2.56, 11.42, 5.8], "O94": [8.83, 0.9, 9.43], "O96": [2.51, 6.44, 3.98], "O97": [9.08, 3.27, 4.58], "O101": [9.95, 3.49, 9.7], "O102": [11.87, 5.44, 8.69], "O103": [7.61, 11.88, 7.05], "O104": [0.89, 3.59, 11.08], "O106": [11.61, 5.78, 3.75], "O107": [6.89, 2.79, 10.94]}}, {"charge": "−1", "unpaired_electrons": 2, "carriers": "on or beside the defect", "lowest_of_the_charges_tried_at_fermi_levels": "above 3.22 eV", "formation_energy_in_r2scan_ev": 7.96, "correction_included_in_hse06_ev": 0.26, "bonds_of_the_added_Rh": "O at 1.92, O at 1.93, O at 1.94, O at 1.95 Å", "atoms_with_most_spin": [{"atom": "Rh108", "spin": 1.45}, {"atom": "O53", "spin": 0.14, "from_the_added_atom_angstrom": 2.0, "bonds": "Ge at 1.70, Rh at 1.95 Å"}, {"atom": "O71", "spin": 0.14, "from_the_added_atom_angstrom": 1.9, "bonds": "Ge at 1.70, Rh at 1.92 Å"}, {"atom": "O84", "spin": 0.14, "from_the_added_atom_angstrom": 1.9, "bonds": "Ge at 1.72, Rh at 1.93 Å"}], "other_minima": [{"uncorrected_energy_over_this_in_hse06_ev": 0.29, "unpaired_electrons": 0}, {"uncorrected_energy_over_this_in_hse06_ev": 0.82, "unpaired_electrons": 4}], "unpaired_electrons_tried_in_either_method": [0, 2, 4], "starts": {"HSE06": 4, "r²SCAN": 18}, "largest_force_ev_per_angstrom": 0.036, "relaxed_positions_of_atoms_that_moved_over_0.15_angstrom": {"Ge5": [9.19, 2.94, 6.27], "Ge7": [11.05, 3.93, 8.43], "Ge8": [6.08, 1.32, 10.67], "Ge14": [11.4, 9.8, 1.33], "Ge15": [11.54, 7.19, 0.17], "Ge18": [2.05, 12.06, 1.47], "Ge22": [8.3, 2.29, 3.35], "Ge25": [4.22, 10.16, 2.69], "Ge27": [9.12, 0.32, 7.87], "Ge29": [3.14, 0.51, 11.13], "Ge31": [6.16, 11.64, 7.93], "Ge33": [8.39, 6.59, -0.02], "Ge34": [0.9, 2.16, 10.03], "Ge35": [9.84, 1.89, 10.51], "O36": [4.56, 1.38, 11.57], "O37": [3.07, 5.3, 11.46], "O39": [2.95, 8.6, 5.82], "O41": [9.19, 0.79, 3.13], "O42": [11.18, 9.0, -0.18], "O45": [1.11, 5.49, 6.2], "O46": [5.1, 11.16, 6.67], "O48": [10.28, 11.06, 7.69], "O50": [0.75, 10.92, 1.7], "O51": [10.02, 6.42, 0.57], "O53": [7.34, 5.27, 0.23], "O56": [6.95, 11.98, 11.21], "O57": [2.94, 5.48, 8.31], "O58": [11.46, 1.2, 10.51], "O64": [4.75, 11.21, 3.95], "O65": [0.8, 5.91, 0.86], "O66": [6.73, 1.74, 3.93], "O67": [5.63, 1.0, 8.99], "O70": [10.21, 4.17, 6.93], "O71": [8.2, 3.44, 2.1], "O73": [2.34, 3.63, 1.25], "O75": [0.61, 9.91, 6.93], "O79": [4.35, 1.57, 5.52], "O84": [9.25, 1.92, 12.12], "O85": [0.48, 2.7, 8.42], "O86": [3.56, 11.19, 1.45], "O87": [1.94, 0.82, 0.12], "O88": [1.74, 3.67, 4.11], "O89": [2.57, 11.42, 5.82], "O92": [9.88, 1.43, 6.76], "O94": [8.84, 0.89, 9.47], "O96": [2.53, 6.44, 3.96], "O97": [9.16, 3.19, 4.58], "O101": [9.96, 3.48, 9.71], "O102": [11.87, 5.43, 8.67], "O103": [7.66, 11.83, 7.07], "O104": [0.93, 3.57, 11.07], "O106": [11.64, 5.76, 3.71], "O107": [6.91, 2.81, 10.8]}}, {"charge": "−2", "unpaired_electrons": 1, "carriers": "on or beside the defect", "formation_energy_in_r2scan_ev": 12.26, "correction_included_in_hse06_ev": 1.15, "bonds_of_the_added_Rh": "O at 1.96, O at 2.00, O at 2.00, O at 2.04 Å", "atoms_with_most_spin": [{"atom": "Rh108", "spin": 0.85}], "other_minima": [{"uncorrected_energy_over_this_in_hse06_ev": 0.37, "unpaired_electrons": 1}, {"uncorrected_energy_over_this_in_hse06_ev": 0.51, "unpaired_electrons": 3}], "unpaired_electrons_tried_in_either_method": [1, 3], "starts": {"HSE06": 3, "r²SCAN": 11}, "largest_force_ev_per_angstrom": 0.022, "relaxed_positions_of_atoms_that_moved_over_0.15_angstrom": {"Ge3": [2.41, 9.97, 6.74], "Ge5": [9.16, 2.95, 6.31], "Ge7": [11.01, 3.91, 8.53], "Ge8": [6.17, 1.36, 10.6], "Ge14": [11.4, 9.84, 1.31], "Ge15": [11.51, 7.21, 0.17], "Ge17": [5.36, 2.58, 4.33], "Ge18": [2.08, 12.08, 1.44], "Ge22": [8.45, 2.45, 3.29], "Ge23": [4.3, 11.9, 5.4], "Ge24": [1.32, 5.98, 7.84], "Ge25": [4.23, 10.14, 2.65], "Ge27": [9.2, 0.3, 7.89], "Ge28": [9.66, 11.35, 3.57], "Ge29": [3.2, 0.55, 11.08], "Ge31": [6.23, 11.57, 7.92], "Ge32": [11.01, 10.33, 6.26], "Ge33": [8.37, 6.48, -0.01], "Ge34": [0.85, 2.11, 10.08], "Ge35": [9.77, 1.87, 10.62], "O36": [4.61, 1.46, 11.45], "O37": [3.03, 5.31, 11.41], "O39": [3.04, 8.64, 5.79], "O41": [9.31, 0.9, 3.25], "O42": [11.16, 9.03, -0.19], "O45": [1.01, 5.5, 6.2], "O46": [5.22, 11.09, 6.61], "O48": [10.47, 11.14, 7.7], "O50": [0.79, 10.94, 1.62], "O51": [10.02, 6.44, 0.6], "O53": [7.28, 5.22, 0.23], "O56": [6.89, 11.94, 11.18], "O57": [2.94, 5.49, 8.22], "O58": [11.41, 1.18, 10.59], "O59": [11.78, 8.15, 1.96], "O61": [5.07, 6.43, 9.93], "O62": [7.52, 2.83, 6.93], "O63": [6.14, 10.22, 9.01], "O64": [4.78, 11.19, 3.9], "O65": [0.81, 5.94, 0.86], "O66": [6.83, 1.86, 3.79], "O67": [5.66, 0.93, 8.94], "O69": [0.26, 6.9, 10.82], "O70": [10.12, 4.17, 7.06], "O71": [8.63, 3.59, 2.08], "O73": [2.35, 3.7, 1.29], "O75": [0.71, 9.88, 6.87], "O79": [4.51, 1.55, 5.49], "O84": [9.19, 1.73, 12.21], "O85": [0.42, 2.66, 8.46], "O86": [3.58, 11.19, 1.43], "O87": [2.03, 0.88, 0.11], "O88": [1.75, 3.67, 4.13], "O89": [2.67, 11.47, 5.84], "O94": [8.88, 0.85, 9.48], "O96": [2.56, 6.42, 4.02], "O97": [9.17, 3.31, 4.65], "O101": [9.97, 3.47, 9.84], "O102": [11.88, 5.4, 8.72], "O103": [7.77, 11.68, 7.12], "O104": [0.94, 3.54, 11.1], "O106": [11.66, 5.78, 3.67], "O107": [7.11, 2.76, 10.61]}}]}